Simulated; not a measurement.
{"formula": "Ba2PbUO6", "space_group": "Fm-3m", "property": "Seebeck coefficient against doping and temperature", "of": {"carriers": "holes"}, "method": {"name": "Boltzmann equation at a constant relaxation time, on r²SCAN's bands with spin–orbit coupling", "program": "The DFT code and BoltzTraP2 26.3.1", "known_error": "In our only tests with gaps over 1 eV in r²SCAN, on three oxides and TiCoSb, whose gaps reach 2.2 eV, it fell short of all 14 measured coefficients, typically by a third."}, "notes": ["BoltzTraP2 interpolated the bands from 50 k-points that symmetry leaves distinct, and misses further points near the edges by about 1 meV.", "Each mass is that of one parabolic band with as many holes and the same conductivity or Seebeck coefficient. Those are of the holes alone, and count the undoped crystal's own among them.", "While one sign of carrier conducts, the coefficient depends on how the relaxation time changes with energy, and not on its length. The second set of values has scattering in proportion to the density of states, which in doped crystals missed measurements by more, nearly always falling short, and sometimes had the wrong sign.", "Doping only moves the Fermi level in the static crystal's bands, which is crude at 10²¹ per cm³. Phonon drag and polarons are left out, and whether the crystal can be so doped or so heated isn't calculated.", "The remaining notes are on the crystal's structure and ground state.", "Where empty 5f levels set the gap, that in r²SCAN can be far narrower than a hybrid functional's, and we haven't tested it against measurement.", "With spin–orbit coupling a gap in r²SCAN is usually too narrow, so it needn't be nearer the real one than the gap without."], "caution": "Some of these results are doubtful; see the notes after them.", "values": {"net_doping_per_cm3": [1e+18, 1e+19, 1e+20, 1e+21], "seebeck_coefficient_microvolt_per_K": {"300 K": [712, 514, 319, 141], "600 K": [787, 589, 391, 195], "900 K": [693, 606, 416, 216]}, "seebeck_coefficient_with_scattering_by_density_of_states_microvolt_per_K": {"300 K": [647, 449, 256, 99], "600 K": [773, 575, 379, 204], "900 K": [722, 634, 445, 256]}, "conductivity_over_relaxation_time_1e18_per_ohm_m_s": {"300 K": [0.012, 0.12, 1.2, 11], "600 K": [0.01, 0.1, 0.99, 9.3], "900 K": [0.034, 0.096, 0.86, 8.2]}, "undoped_seebeck_coefficient_microvolt_per_K": {"600 K": 1010, "900 K": 705}, "undoped_seebeck_coefficient_with_scattering_by_density_of_states_microvolt_per_K": {"600 K": 1000, "900 K": 734}, "undoped_conductivity_over_relaxation_time_1e18_per_ohm_m_s": {"600 K": 0.00071, "900 K": 0.03}, "undoped_carriers_of_each_sign_per_cm3": {"600 K": 7.1e+16, "900 K": 3.4e+18}, "fermi_level_below_the_valence_band_top_eV": {"300 K": [-0.15, -0.09, -0.03, 0.05], "600 K": [-0.36, -0.24, -0.12, 0.01], "900 K": [-0.48, -0.4, -0.22, -0.03]}, "conductivity_mass_in_electron_masses": {"300 K": [2.3, 2.3, 2.3, 2.6], "600 K": [2.8, 2.8, 2.8, 3.0], "900 K": [3.2, 3.2, 3.3, 3.4]}, "seebeck_mass_in_electron_masses": {"300 K": [5.5, 5.5, 5.5, 5.6], "600 K": [4.9, 4.9, 4.8, 4.6], "900 K": [4.0, 4.0, 3.9, 3.7]}, "highest_power_factor_over_relaxation_time_1e10_W_per_m_K2_s": {"300 K": 22, "600 K": 35, "900 K": 39}, "doping_at_that_power_factor_per_cm3": {"300 K": 9e+20, "600 K": 1e+21, "900 K": 1e+21}, "seebeck_coefficient_at_that_power_factor_microvolt_per_K": {"300 K": 152, "600 K": 195, "900 K": 216}, "gap_of_these_bands_eV": 1.1}, "structure": {"cell": {"a": 8.961}, "sites": [["Ba", "8c", 0.25, 0.25, 0.25], ["Pb", "4a", 0, 0, 0], ["U", "4b", 0.5, 0.5, 0.5], ["O", "24e", 0.2686, 0, 0]], "relaxed_in": "r²SCAN", "starting_structure": "a calculated one from the Materials Project"}, "ground_state": {"method": "r²SCAN", "program": "dft", "energy_above_hull_meV_per_atom": 115, "magnetic_order": "none"}, "notes_on_the_results": {"notes": ["The undoped crystal's own electrons and holes change the coefficient by 10 μV/K or more up to 10¹⁸ per cm³ at 900 K, and the second set's often at heavier doping and lower temperature too. Those values hang on the gap, and on giving electrons and holes the same relaxation time. r²SCAN usually makes a gap too narrow. HSE06 gives these bands a gap of 2.46 eV.", "The bands have a gap of 1.10 eV, against a gap of 1.21 eV without spin–orbit coupling. r²SCAN puts empty f bands too low and filled ones too high, so these results would be unreliable if the narrow f bands of U lay near a band edge, which this calculation doesn't tell.", "Within 0.3 eV of their top, the valence bands have maxima at L (4 valleys). Valleys with a barrier of under 15 meV between them count as one.", "The undoped values hang on the gap, and the coefficient above all on the assumption that electrons and holes have the same relaxation time. At 600 K they hold only for a perfect crystal, since a real one's defects can outnumber so few carriers. At 600 K the coefficient can be tens of μV/K off, since the sums count no state over 18 kT from the Fermi level. At 300 K the gap is too wide for the sums to give them.", "The highest power factor is sought among the dopings of 10¹⁷ to 10²¹ per cm³ that give the coefficient the carriers' own sign, and leave the Fermi level within 0.5 eV of the gap. At 600 and 900 K it is still rising at one of those limits."]}, "run_times": {"this_property": ["r²SCAN+SOC single point with band energies, 2 runs (10 atoms, 4×4×4 k-mesh): 5 s (bands at 16 k-points) and 10 s (bands at 74 k-points) on 16 vCPUs (AMD EPYC).", "BoltzTraP2, band interpolation and Boltzmann transport (10 atoms, 6 bands, 50 irreducible k-points): 5 s on 4 vCPUs (AMD EPYC).", "BoltzTraP2, band interpolation and search for valleys (10 atoms, 6 bands, 50 irreducible k-points): 3 s on 4 vCPUs (AMD EPYC).", "Together these used 4.5 vCPU-minutes."]}}